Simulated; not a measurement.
{"property": "core-level binding energies and their shifts (XPS)", "surface": "bare Si(100), with buckled dimers (p(2×2))", "species": "MoO2Cl2 (dichlorodioxomolybdenum), after a reaction on the surface. It is split into ClMoO2 (bonded to the surface's Si) and Cl (bonded to the surface's Si). Within the adsorbate 1 Mo–Cl bond opened.", "structure_from": "r²SCAN+rVV10 in our DFT code relaxed it, after a search with a learned potential. That search was for the whole adsorbate and met this product on the way, so other products may lie lower, and the barrier to it wasn't calculated. In that functional it lies at -4.19 eV from the clean slab and the free adsorbate.", "series": ["Core levels of the products of the adsorption of compounds of Mo on bare Si(100), with buckled dimers (p(2×2)), changing the ligands", "Core levels of the products of the adsorption of MoO2Cl2 on the bare (100) faces of group IV, changing the crystal", "Core levels of the products of the adsorption of MoO2Cl2 on Si(100), changing how the surface is ended"], "slab": "The slab was cut from the bulk crystal, with 7 atomic layers and an H-capped back. The lowest 2 layers and their H are held. Here its cell has 56 Si, 16 H, Mo, 2 O and 2 Cl in all, on 1.18 nm², which makes 0.85 of the added species per nm². The p(2×2) buckling stands in for the real face's closely related c(4×2).", "definition": "A binding energy is the energy that takes one electron out of that atom's core shell, with the other electrons relaxed and the nuclei held, as in the main line of an X-ray photoelectron spectrum (XPS). It counts from the clean face's vacuum level, with the substrate's own lines held where they are on the clean face, as spectra are aligned in practice. A measured spectrum counts from the sample's Fermi level, and so lies several eV lower, so it's the distances between the lines here, the substrate's included, that compare with one. A shift is this line less the other, so that a positive one is a higher binding energy. Its initial-state part is the change in the depth of the shell's Kohn–Sham level without a hole, and its final-state part is the rest, which is negative where the hole is better screened. Satellites, multiplets and vibrations are left out.", "method": "Plane-wave PAW DFT in VASP 6.6.1, in r²SCAN, HSE06 and PBEsol, all on that one structure, with a cutoff of 450 eV, real-space projectors, Gaussian smearing of 0.05 eV, a shifted 2×2 mesh, and the Coulomb kernel cut off across the vacuum. The PAW files are Si_GW, H, Mo_sv, O and Cl_GW. Each energy is the difference of two self-consistent total energies, with and without the hole (ΔSCF). The hole is spherical and has no spin, and the rest of the core is frozen. The runs are spin-polarised, with the total moment held at 2 μB. The electron leaves the slab. Our own classical correction turns the thin slab, with a hole in every cell, into a thick solid with one hole. It treats the hole as a charge in a layered dielectric (after Komsa and Pasquarello, Phys. Rev. Lett. 110, 095505, 2013), whose permittivity is the slab's own answer to a field in r²SCAN. With a hole the bands' fillings are held, with few or no empty bands, so VASP's warnings of too few bands and of their order are expected. The energy is minimised until a step gains under 3 meV, or for at most 21 steps (twice, if those still gain over 30), in PBEsol from the ground state's orbitals, and then in each other functional from the last one's. That aims at the state which grows out of the ground state, though where the hole pulls an empty level down, electrons can drift into it. HSE06 took one point of that mesh, plus r²SCAN's change from there to the whole mesh. Charges are Bader's, from critic2, and count the hole's own. They're only a rough guide to a shift, since a hole makes its atom's basin swell, and the border between two atoms of one element moves easily. So a species' gain of Bader electrons overstates what the hole draws from the slab, most of all where its atom is bonded to the surface. A bond here is a distance within about 0.4 Å of the sum of two covalent radii.", "scale": "", "known_errors": "Our lab check was on bare and ended faces of Si, Ge, diamond and SiC, small organic molecules on Si and Ge, and bare III–V faces. r²SCAN missed 31 measured shifts between two lines of one element in one sample by 0.12 eV on average, or 25% of their mean size (HSE06 by 0.12 eV and PBEsol by 0.14 eV), and by 0.6 at most, and had the right sign in 24 of the 25 of 0.2 eV or more. It missed 6 distances between lines of unlike elements by 0.17 eV on average, or 0.06% (HSE06 by 0.16 eV and PBEsol by 0.24 eV), and by 0.3 at most. In a change of those from one species or surface to another it missed by 0.23 eV, or 25% of the changes' mean size. That met our own marks. It had no case like this one, with such a species on this sort of substrate, so these values' errors may be larger. A transition metal's own line in a compound is less sure: r²SCAN missed 6 measured shifts of Ti, Cr, Fe and Co between gases by 0.45 eV on average, or 18% (HSE06 by 0.30 eV). The scale of Mo is set in a metallic crystal, and carries over to other materials less well. On such scales r²SCAN's binding energies of gases were off from measurements by -0.1 to +0.1 eV for Sn, -1.2 to -0.3 eV for Ti, -1.1 to -0.3 eV for Cr, +0.3 to +0.4 eV for Fe and +0.2 to +0.9 eV for Co (at most 0.3%), and no other element was tested. A distance between such a line and another element's has that error too, and shifts between like compounds should be surer. On the molecules by which we chose the PAW files, r²SCAN's shifts differed on average from those of all-electron PySCF, whose whole core relaxes, by 0.17 eV for Mo (3%; 4 molecules; 0.04 eV in the final-state part alone), 0.09 eV for Cl (3%; 7 molecules; 0.03 eV in the final-state part alone), 0.03 eV for O (2%; 8 molecules; 0.05 eV in the final-state part alone) and 0.18 eV for Si (7%; 6 molecules; 0.11 eV in the final-state part alone). In tests on a few insulators and semiconductors, a line moved by 0.03 eV on average and 0.16 at most with the holes twice as far apart, at the same coverage (21 holes, in PBEsol); by 0.03 eV on average and 0.10 at most with a thicker slab (9 holes, in PBEsol); by 0.01 eV on average and 0.08 at most with a finer k-mesh (15 holes, in PBEsol); by 0.03 eV on average and 0.13 at most with a cutoff of 600 eV and exact projectors (9 holes, in r²SCAN). No shift of a surface species from a free molecule was checked against measurements, and such a one also has the error of the face's vacuum level. The lines are for this coverage, and include the field of the species in the other cells. In three PBEsol tests outside metals, a quarter of the coverage moved a line by 0.14 to 0.37 eV, or 14 to 27% of the species' change to the vacuum level. A line also depends on its structure: bonds 0.02 Å shorter moved one molecule's Hf 4f by 0.22 eV.", "substrate": {"about": "Its own lines are of a hole on one atom near the clean slab's middle, which is only 4 Å under its outermost atoms, moved by their initial-state shifts to the mean of that element's atoms there.", "binding_energy_eV": {"Si 2p3/2": {"r²SCAN": 104.24, "HSE06": 104.29, "PBEsol": 104.34}}, "standard_deviation_of_those_atoms'_levels_in_r²SCAN_eV": {"Si": 0.17}, "electronic_permittivity_in_the_slab's_middle_in_r²SCAN": 12.4, "change_of_the_vacuum_level_from_the_clean_face's_in_r²SCAN_eV": 0.19}, "lines": [{"line": "Mo 3d5/2", "atom": "Mo1", "which_is": "Mo in ClMoO2, bonded to 2 O and Cl, and to Si of the surface", "atoms_like_it_with_itself": 1, "bond_lengths_ang": {"O": [1.91, 1.92], "Cl": [2.25], "surface Si": [2.46]}, "height_over_the_clean_face's_outermost_heavy_atom_ang": 1.7, "doubt": "Its energy was slow to settle, probably as electrons drifted into a level that the hole pulls down. So every functional's value may include some or all of that transfer, and a measured line may be split, or lie higher. The atom has a moment, so its measured line is split by the hole's spin, and this is only about the mean of those parts.", "binding_energy_eV": {"r²SCAN": 234.54, "HSE06": 234.99, "PBEsol": 234.13}, "shifts": [{"from": "free MoO2Cl2's Mo bonded to 2 O and 2 Cl", "eV": {"r²SCAN": -5.08, "HSE06": -5.28, "PBEsol": -5.01}, "initial-state_part_in_r²SCAN_eV": -2.14, "final-state_part_in_r²SCAN_eV": -2.94}], "in_r²SCAN": {"bader_charge_without_and_with_the_hole_e": [1.57, 1.29], "species'_gain_of_bader_electrons_with_the_hole": 0.81, "moment_without_and_with_the_hole_muB": [1.6, 1.37], "correction_for_the_hole's_images_already_included_eV": 2.44}}, {"line": "Cl 2p3/2", "atom": "Cl2", "which_is": "Cl, bonded to Si of the surface", "atoms_like_it_with_itself": 1, "bond_lengths_ang": {"surface Si": [2.08]}, "height_over_the_clean_face's_outermost_heavy_atom_ang": 1.6, "binding_energy_eV": {"r²SCAN": 204.11, "HSE06": 204.05, "PBEsol": 204.02}, "shifts": [{"from": "free MoO2Cl2's Cl bonded to Mo", "eV": {"r²SCAN": -2.43, "HSE06": -2.54, "PBEsol": -2.55}, "initial-state_part_in_r²SCAN_eV": -0.7, "final-state_part_in_r²SCAN_eV": -1.73}], "in_r²SCAN": {"bader_charge_without_and_with_the_hole_e": [-0.76, -0.03], "species'_gain_of_bader_electrons_with_the_hole": 0.24, "correction_for_the_hole's_images_already_included_eV": 2.61}}, {"line": "O 1s", "atom": "O3", "which_is": "O in ClMoO2, bonded to Mo, and to Si of the surface", "atoms_like_it_with_itself": 2, "bond_lengths_ang": {"Mo": [1.92], "surface Si": [1.68]}, "height_over_the_clean_face's_outermost_heavy_atom_ang": 1.3, "binding_energy_eV": {"r²SCAN": 535.7, "HSE06": 535.61, "PBEsol": 535.78}, "shifts": [{"from": "free MoO2Cl2's O bonded to Mo", "eV": {"r²SCAN": -2.69, "HSE06": -2.83, "PBEsol": -2.68}, "initial-state_part_in_r²SCAN_eV": -0.85, "final-state_part_in_r²SCAN_eV": -1.84}], "in_r²SCAN": {"bader_charge_without_and_with_the_hole_e": [-1.35, -0.84], "species'_gain_of_bader_electrons_with_the_hole": 0.39, "range_of_the_like_atoms'_initial-state_shifts_from_this_one_eV": [0.0, 0.11], "correction_for_the_hole's_images_already_included_eV": 2.55}}, {"line": "Cl 2p3/2", "atom": "Cl4", "which_is": "Cl in ClMoO2, bonded to Mo", "atoms_like_it_with_itself": 1, "bond_lengths_ang": {"Mo": [2.25]}, "height_over_the_clean_face's_outermost_heavy_atom_ang": 3.3, "binding_energy_eV": {"r²SCAN": 203.88, "HSE06": 203.87, "PBEsol": 203.84}, "shifts": [{"from": "free MoO2Cl2's Cl bonded to Mo", "eV": {"r²SCAN": -2.66, "HSE06": -2.72, "PBEsol": -2.73}, "initial-state_part_in_r²SCAN_eV": -0.78, "final-state_part_in_r²SCAN_eV": -1.88}], "in_r²SCAN": {"bader_charge_without_and_with_the_hole_e": [-0.52, 0.09], "species'_gain_of_bader_electrons_with_the_hole": 0.43, "correction_for_the_hole's_images_already_included_eV": 2.9}}, {"line": "Si 2p3/2", "atom": "Si5", "which_is": "surface Si bonded to 3 Si, and to O of the species", "atoms_like_it_with_itself": 2, "bond_lengths_ang": {"Si": [2.36, 2.39, 2.4], "species O": [1.7]}, "height_over_the_clean_face's_outermost_heavy_atom_ang": -0.3, "binding_energy_eV": {"r²SCAN": 104.98, "HSE06": 105.04, "PBEsol": 105.01}, "shifts": [{"from": "the substrate's own line", "eV": {"r²SCAN": 0.74, "HSE06": 0.75, "PBEsol": 0.67}, "initial-state_part_in_r²SCAN_eV": 0.52, "final-state_part_in_r²SCAN_eV": 0.22}], "in_r²SCAN": {"bader_charge_without_and_with_the_hole_e": [0.75, -0.24], "range_of_the_like_atoms'_initial-state_shifts_from_this_one_eV": [0.0, 0.06], "correction_for_the_hole's_images_already_included_eV": 2.42}}, {"line": "Si 2p3/2", "atom": "Si6", "which_is": "surface Si bonded to 3 Si, and to Cl of the species", "atoms_like_it_with_itself": 1, "bond_lengths_ang": {"Si": [2.32, 2.34, 2.4], "species Cl": [2.08]}, "height_over_the_clean_face's_outermost_heavy_atom_ang": -0.4, "binding_energy_eV": {"r²SCAN": 105.07, "HSE06": 105.13, "PBEsol": 105.07}, "shifts": [{"from": "the substrate's own line", "eV": {"r²SCAN": 0.82, "HSE06": 0.84, "PBEsol": 0.73}, "initial-state_part_in_r²SCAN_eV": 0.6, "final-state_part_in_r²SCAN_eV": 0.22}], "in_r²SCAN": {"bader_charge_without_and_with_the_hole_e": [0.55, -0.59], "correction_for_the_hole's_images_already_included_eV": 2.41}}, {"line": "Si 2p3/2", "atom": "Si7", "which_is": "surface Si bonded to 3 Si, and to Mo of the species", "atoms_like_it_with_itself": 1, "bond_lengths_ang": {"Si": [2.32, 2.33, 2.39], "species Mo": [2.46]}, "height_over_the_clean_face's_outermost_heavy_atom_ang": -0.4, "binding_energy_eV": {"r²SCAN": 103.97, "HSE06": 104.04, "PBEsol": 104.1}, "shifts": [{"from": "the substrate's own line", "eV": {"r²SCAN": -0.28, "HSE06": -0.25, "PBEsol": -0.24}, "initial-state_part_in_r²SCAN_eV": -0.3, "final-state_part_in_r²SCAN_eV": 0.02}], "in_r²SCAN": {"bader_charge_without_and_with_the_hole_e": [0.04, -1.26], "correction_for_the_hole's_images_already_included_eV": 2.44}}], "agreement_of_the_functionals": {"shifts_whose_sign_they_agree_on": 7, "shifts_whose_sign_they_disagree_on": 0, "their_mean_span": "0.12 eV, or 6% of the shifts' mean size"}, "clean_face's_top_atoms'_binding_energies_in_r²SCAN_eV": ["Si bonded to 3 Si, 0.0 Å deep: 103.74", "Si bonded to 4 Si, 1.5 Å deep: 104.27", "Si bonded to 3 Si, 0.7 Å deep: 104.46"], "structure": {"about": "In Å, with z along the outward normal. The atoms with lines are numbered, and the rest of the species and the slab's nearest atoms follow.", "cell_ang": [[10.872, 0.0, 0.0], [0.0, 10.872, 0.0], [0.0, 0.0, 23.0]], "atoms": ["Mo1 0.00 0.00 0.00", "Cl2 -0.06 3.81 -0.16", "O3 1.65 0.87 -0.44", "Cl4 0.04 -1.64 1.54", "Si5 -2.00 0.50 -2.02", "Si6 0.50 3.28 -2.09", "Si7 -0.32 -1.20 -2.12", "O -1.70 0.79 -0.38", "Si 2.05 1.46 -1.96", "Si 1.45 5.05 -3.26", "Si 1.36 -0.24 -3.41", "Si -1.35 -3.00 -3.19", "Si -1.27 2.33 -3.30", "Si -3.96 -0.43 -3.06", "Si 2.77 3.65 -4.64", "Si -2.68 -1.64 -4.64", "Si 0.02 1.06 -4.80"]}, "run_times": ["the ground state of a slab in VASP, in PBEsol and then r²SCAN, with its answer to a field (77 atoms): 763 s on 16 vCPUs (AMD EPYC).", "the ground state of a slab in VASP, in PBEsol and then r²SCAN and then HSE06 (77 atoms): 1,008 s on 16 vCPUs (AMD EPYC).", "a core hole of a slab in VASP, in PBEsol and then r²SCAN, 7 runs (77 atoms): 404 to 715 s each on 16 vCPUs (AMD EPYC, Intel Xeon).", "a core hole of a slab in VASP, in PBEsol and then r²SCAN and then HSE06, 7 runs (77 atoms): 605 to 892 s each on 16 vCPUs (AMD EPYC, Intel Xeon)."]}